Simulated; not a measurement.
{"formula": "CrRh6Zn5", "space_group": "Cmmm", "property": "magnetocrystalline anisotropy and orbital moments", "method": {"name": "r²SCAN with spin–orbit coupling, in the projected form, by second variation, summed by tetrahedra", "program": "dft", "known_error": "On 20 ferromagnetic metals in our tests, given their measured structures and orders, it had the measured easy direction for 16 and the anisotropy constant within a factor of two for 10, but another order can reverse its sign. r²SCAN has no unique form for spins that can tilt. On 60 random magnets with small cells, in the DFT code but with smearing, older PAW data and coarser k-meshes, the spin–orbit part in its multicollinear form, which we trust less, differed from the projected form's by a median of 21%, and had the other sign for 6. In the projected form, second variation came within 10% of self-consistent runs for 56 of the 58 of those that had both."}, "notes": ["The anisotropy is for 0 K, and includes the dipolar energy. We haven't tested the orbital moments against measurements.", "An element's sites are numbered as they come in the structure.", "The remaining notes are on the crystal's structure and ground state.", "r²SCAN puts the magnetic metals Cr, Fe and Co too low in energy beside many of their compounds, so one that has been made can seem unstable, most of all where that element is among its competing phases.", "r²SCAN can give a metal moments that are too large, or that the real one lacks, and can choose the wrong order."], "structure": {"cell": {"a": 4.224, "b": 12.649, "c": 5.982}, "sites": [["Cr", "2a", 0, 0, 0], ["Rh", "4l", 0, 0.5, 0.249], ["Rh", "8n", 0, 0.1658, 0.2493], ["Zn", "2d", 0, 0, 0.5], ["Zn", "4i", 0, 0.3337, 0], ["Zn", "4j", 0, 0.3336, 0.5]], "relaxed_in": "r²SCAN", "starting_structure": "a calculated one from the Alexandria database"}, "values": {"anisotropy_constant_MJ_per_m3": 0.26, "anisotropy_energy_meV_per_magnetic_atom": 0.26, "easy_axis": "a", "hard_axis": "c", "direction_is_clear_of_the_k_point_error": true, "spin_magnetisation_T": 0.17, "orbital_moments_μB": {"spins along a": {"Rh1": 0.007, "Rh2": 0.011}, "spins along b": {"Rh1": 0.013, "Rh2": 0.008}}}, "ground_state": {"method": "r²SCAN", "program": "dft", "energy_above_hull_meV_per_atom": 2, "magnetic_order": "ferromagnetic"}, "notes_on_the_results": {"notes": ["Spin–orbit coupling is added to the collinear state by second variation. In r²SCAN the spin moments within atomic spheres are Cr 2.56, Rh1 −0.09, Rh2 −0.06 μB.", "The easiest direction is a. Spins along b cost 0.262 meV per magnetic atom more, and along c, the hardest, 0.616. The barrier between the first two is K = 0.263 MJ/m³, to within about 0.026 from the k-points and how they are summed.", "In meV per magnetic atom, the energy along b less that along a is made of +0.238 from spin–orbit coupling in second variation with smearing, +0.014 from removing the smearing and +0.010 from the dipolar fields between the atoms (without a sample's shape). Half the change in each element's spin–orbit energy is Cr −0.001, Rh +0.228, Zn +0.002. That splits what two elements cause together equally between them, and would add up to the first part if second order were exact.", "Orbital moments are means over a site's atoms, projected on orthogonalised (Löwdin) atomic orbitals, in second variation, and positive where parallel to the atom's spin.", "The anisotropy field 2|K|/M would be 3.86 T and the hardness 3.35, but no field, magnetic hardness or energy product is given as a value where μ₀M is under 0.2 T.", "The dipolar part is summed over the spin density of the run without spin–orbit coupling. It leaves out each atom's field on itself, taking an atom to be all the points that lie nearest to it.", "In its projected form, r²SCAN sees the spin density only along the direction that is being tested, so a tilt of the spins away from that direction has no exchange field.", "The finest k-mesh has 2,400 points. The directions' energies are summed on it by tetrahedra, which have no smearing but converge more slowly with the k-mesh. The density, the spin and orbital moments and the elements' shares have a Gaussian smearing of 0.1 eV. The PAW data and the cutoff, of 528 eV, are the defaults of the DFT code."]}, "run_times": {"this_property": ["r²SCAN single point (12 atoms, 300 k-points, spin-polarised): 16 s on 8 vCPUs (Intel Xeon).", "NumPy and SciPy, dipolar sum over the spin density: 4 s on 8 vCPUs (Intel Xeon).", "r²SCAN single point with force-theorem magnetic anisotropy, continued from the converged state (12 atoms, 300 k-points, 2,400-point k-mesh for the non-self-consistent bands, spin-polarised): 2.7 min on 8 vCPUs (Intel Xeon).", "Together these used 24 vCPU-minutes."]}}